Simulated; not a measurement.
{"formula": "C3H3InO6", "space_group": "P6_3", "property": "point defect", "of": {"defect": "interstitial O"}, "method": {"name": "HSE06 supercell at one k-point, with the atoms held where r²SCAN+rVV10 left them after a search in PBEsol, and corrected for its size", "program": "VASP 6.6.1, with our DFT code for the band gap and the permittivities, and pydefect 0.10.1 for the correction"}, "notes": ["Charges from +2 to −2 were calculated, in a supercell of 156 atoms whose images lie 12.5 Å apart. There, at one mean-value k-point, away from Γ, VASP relaxed 17 defect structures with PBEsol, and then, with r²SCAN+rVV10, the best at each charge that the defect held. A relaxation stops, often at its first step in the second functional, once it is predicted to gain under 4 meV more in the first or 8 meV in the second, and that gain is counted. One that runs out of steps may have up to 50 meV left. The size correction (after Kumagai and Oba) uses a static permittivity of 4.6 to 5.0 by axis.", "Each charge's spin was chosen at a k-point that splits degenerate levels, and in PBEsol unless another came close there, so a higher one may be the true one. Only its likeliest places were calculated, so a lower one may have been missed. Only the nearest neighbours are listed, so longer bonds may be left out.", "The remaining notes are on the crystal's structure and ground state.", "The gap in r²SCAN+rVV10 is typically 20 to 30% too narrow, by our tests."], "caution": "Some of these results are doubtful; see the notes after them.", "values": {"host_band_gap_eV": 6.8, "stable_charges": [1, 0, -1, -2], "transition_levels": [{"charges": "+1/0", "above_valence_band_eV": 0.91, "below_conduction_band_eV": 5.89}, {"charges": "0/-1", "above_valence_band_eV": 3.21, "below_conduction_band_eV": 3.59}, {"charges": "-1/-2", "above_valence_band_eV": 4.21, "below_conduction_band_eV": 2.59}]}, "structure": {"cell": {"a": 12.521, "c": 6.734}, "sites": [["In", "6c", 0.0199, 0.3458, 0], ["H", "6c", -0.0148, 0.1419, 0.6744], ["H", "6c", 0.2039, 0.6971, 0.788], ["H", "6c", 0.2197, 0.5382, 0.268], ["C", "6c", 0.0802, 0.2182, 0.6601], ["C", "6c", 0.1251, 0.6066, 0.8239], ["C", "6c", 0.2243, 0.7639, 0.2827], ["O", "6c", 0.0196, 0.5775, 0.7601], ["O", "6c", 0.0477, 0.8485, 0.5531], ["O", "6c", 0.1124, 0.3187, 0.7478], ["O", "6c", 0.1469, 0.5374, 0.9313], ["O", "6c", 0.1555, 0.6815, 0.4043], ["O", "6c", 0.1736, 0.3647, 0.1812]], "relaxed_in": "r²SCAN+rVV10", "starting_structure": "a measured one from the Crystallography Open Database"}, "ground_state": {"method": "r²SCAN+rVV10", "program": "our DFT code", "energy_above_hull_meV_per_atom": 130, "magnetic_order": "none"}, "notes_on_the_results": {"notes": ["VASP then ran HSE06 on four of the defect's structures and on the perfect cell, with the atoms held. Those are the states that were stable in r²SCAN or might become so, and the hybrid hasn't tested any other charge. The valence-band top is the perfect cell's highest level, moved by r²SCAN's step from its k-point to the true top, and the gap of 6.8 eV is HSE06's by our DFT code.", "As the Fermi level rises through the gap, the defect's charge goes from +1 to 0, then −1, then −2. (+1/0) lies 0.91 eV above the valence-band top and 5.89 eV below the conduction-band bottom. (0/−1) lies 3.21 eV above the valence-band top and 3.59 eV below the conduction-band bottom. (−1/−2) lies 4.21 eV above the valence-band top and 2.59 eV below the conduction-band bottom.", "Counting from the valence-band top, the study from r²SCAN+rVV10's energies, in the same gap, has (+1/0) at 0.96 eV; (0/−1) at 2.99 eV; (−1/−2) at 4.14 eV.", "At a charge of −2, it has 1 C at 1.40 Å, 1 H at 2.07 Å and 1 In at 2.15 Å, and one H atom has moved 1.0 Å towards it. At a charge of −1, with one unpaired electron and 92% of the atoms' spin on two O, it has 1 C at 1.39 Å, and one H atom has moved 0.9 Å towards it. At a charge of 0, it has 1 O at 1.45 Å, and 2 O atoms have moved 0.6 to 0.8 Å off their sites. At a charge of +1, with one unpaired electron and 68% of the atoms' spin on one O, it has 1 O at 1.36 Å.", "At a charge of +1, HSE06 leaves a force of 1.3 eV/Å, net of any in the perfect cell, on an atom, so that state might gain up to some tenths of an eV by relaxing.", "In the study in r²SCAN, the last hole at a charge of +1 is bound hardly more deeply, if at all, than one that traps itself in the perfect crystal, which gains 1.08 eV with its self-interaction avoided. So it may belong or pass to the host, and that charge may not be stable. HSE06 often makes so wide a gap too narrow, by a few tenths of an eV or, in the widest, by over 2 eV, so levels may lie further from one edge or both than is given, and one just inside the true gap may be missed."], "on_the_method": {"known_error": "This sort of defect wasn't checked systematically, but donors' levels deeper than 0.1 eV were 0.3 eV from measured ones on average, and anion vacancies' 0.5 eV."}}, "run_times": {"this_property": ["Our DFT code, r²SCAN single point, 2 runs (78 atoms): 17 s (16 k-points) and 25 s (54 k-points) on 16 vCPUs.", "Our DFT code, r²SCAN single point with band energies, 3 runs (78 atoms): from 13 s (16 k-points, bands at 3 k-points) to 29 s (16 k-points, bands at 28 k-points) on 16 vCPUs (AMD EPYC), summing to 61 s.", "Our DFT code, HSE06 single point (78 atoms, 12 k-points): 3.9 min on 32 vCPUs (Intel Xeon).", "Our DFT code, r²SCAN DFPT Γ-point phonons, permittivity and Born charges with their ground state (78 atoms, 16 k-points, further k-points of its own for the field's response): 7.1 min on 16 vCPUs (AMD EPYC).", "pydefect, finite-size charge corrections, 22 runs: 2 to 6 s each on 4 vCPUs, summing to 59 s.", "Its runs, timed or not, include those on the perfect crystal, and the semilocal search for the defect's structures."]}}